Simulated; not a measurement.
{"formula": "Tl2Sr3O6", "space_group": "Pbam", "property": "relaxed structure and formation energy", "method": {"name": "r²SCAN", "program": "our DFT code", "known_error": "On oxides and halides in our tests, it missed measured formation enthalpies by 0.07 eV per atom and volumes by 1% on average. Its competing phases and elements may have used any of our builds. Put on one zero, their energies agreed within 0.13 meV per atom in nine of ten, but about one magnetic run in fifty ended in another state."}, "notes": ["A learned potential took the relaxation's first steps, and DFT finished it. No distortion of lower symmetry was looked for, except any that an order of spins or orbitals brings, so the crystal may be unstable against one.", "The values with spin–orbit coupling rest on a further run, with no atom moved. All the others leave it out. In our tests on six compounds, our DFT code and VASP differed by 0.01 eV per atom on average in the coupling's effect on the formation energy.", "The hull is built from a list of measured and predicted phases of these elements, in the same method. Most of those were relaxed by a learned potential and then loosely by DFT, which in a few left the potential's cell as it was.", "Without spin–orbit coupling, which lowers free atoms of Tl, Pb, Bi and Po, the cohesive energy is too high.", "A label such as Tl1 counts that element's sites, in the structure's order.", "The formation energy is relative to hcp Tl, fcc Sr (ferromagnetic in r²SCAN, unlike the real metal; the moments lower that metal by about 8 meV per Sr atom) and O₂ molecules.", "Our list of phases has no other structure of this formula, so none was compared.", "The gap in r²SCAN is typically 20 to 30% too narrow, by our tests."], "structure": {"cell": {"a": 11.902, "b": 16.974, "c": 3.487}, "sites": [["Tl", "4g", 0.0915, 0.1458, 0], ["Tl", "4g", 0.1321, 0.5417, 0], ["Sr", "4h", 0.0948, 0.3524, 0.5], ["Sr", "4h", 0.1335, 0.9574, 0.5], ["Sr", "4h", 0.1754, 0.7259, 0.5], ["O", "2a", 0, 0, 0], ["O", "2d", 0, 0.5, 0.5], ["O", "4g", 0.0628, 0.6533, 0], ["O", "4g", 0.1846, 0.2601, 0], ["O", "4g", 0.2122, 0.4337, 0], ["O", "4h", 0.0254, 0.8295, 0.5], ["O", "4h", 0.2123, 0.0957, 0.5]], "relaxed_in": "r²SCAN", "before_relaxation": {"source": "a calculated one from the Materials Project", "space_group": "Pbam", "cell": {"a": 12.023, "b": 17.233, "c": 3.529}, "sites": [["Tl", "4g", 0.0911, 0.1473, 0], ["Tl", "4g", 0.1319, 0.5423, 0], ["Sr", "4h", 0.0963, 0.3538, 0.5], ["Sr", "4h", 0.1329, 0.959, 0.5], ["Sr", "4h", 0.1747, 0.7256, 0.5], ["O", "2a", 0, 0, 0], ["O", "2d", 0, 0.5, 0.5], ["O", "4g", 0.0613, 0.6538, 0], ["O", "4g", 0.1862, 0.2613, 0], ["O", "4g", 0.213, 0.4344, 0], ["O", "4h", 0.0272, 0.8303, 0.5], ["O", "4h", 0.213, 0.0965, 0.5]]}}, "values": {"formation_energy_eV_per_atom": -2.03, "energy_above_hull_meV_per_atom": 5, "cohesive_energy_eV_per_atom": 4.45, "band_gap_eV": 1.12, "gap_is_direct": true, "least_direct_gap_eV": 1.12, "density_g_per_cm3": 7.24, "volume_Å3_per_atom": 16.01, "magnetic_order": "none", "formation_energy_with_spin_orbit_eV_per_atom": -2.015, "band_gap_with_spin_orbit_eV": 1.11, "least_direct_gap_with_spin_orbit_eV": 1.11, "dimensions_of_bonding": 3, "is_polar": false, "nearest_neighbours_Å": {"Tl–O": 2.07, "Sr–O": 2.47}, "neighbours": {"Tl1": "6 O at 2.23 to 2.70 Å", "Tl2": "6 O (2 at 2.07, 2 at 2.45 and 2 at 2.70 Å, the nearest two 176° apart)", "Sr1": "8 O (7 at 2.56 to 2.75 and 1 at 3.40 Å)", "Sr2 and Sr3": "6 O at 2.47 to 2.58 Å [SrO₆ octahedron, angles 82 to 108°]", "O1": "4 Sr at 2.47 Å and 2 Tl at 2.70 Å", "O2": "4 Tl at 2.45 Å and 2 Sr at 2.75 Å", "O3, O4 and O5": "1 Tl at 2.07 to 2.23 Å and 4 Sr at 2.48 to 2.63 Å", "O6": "2 Tl at 2.27 Å (100° apart) and 3 Sr (1 at 2.51, 1 at 2.52 and 1 at 3.40 Å)", "O7": "4 Tl (2 at 2.41 and 2 at 2.70 Å) and 2 Sr at 2.53 and 2.58 Å"}, "shortest_distances_of_other_pairs_Å": {"Tl–Tl": 3.45, "Sr–Sr": 3.48, "Tl–Sr": 3.55}, "lowest_mixture_of_other_formulas": [{"formula": "Tl2Sr2O5", "space_group": "Cmc2_1", "share_of_atoms": 0.818, "formation_energy_eV_per_atom": -1.826, "structure_is_from": "the Materials Project"}, {"formula": "SrO", "space_group": "Fm-3m", "share_of_atoms": 0.182, "formation_energy_eV_per_atom": -2.976, "structure_is_from": "the Materials Project"}], "energy_above_that_mixture_meV_per_atom": 5}, "notes_on_the_results": {"notes": ["Through its 6 O, Tl1 shares edges with 3 Tl and 8 Sr, and corners with 3 Tl (Tl–O–Tl 173 to 180°) and 2 Sr. Through its 6 O, Tl2 shares edges with 4 Tl and 8 Sr, and corners with 4 Tl (Tl–O–Tl 173 to 180°). Through its 8 O, Sr1 shares faces with 3 Sr, edges with 6 Tl and 2 Sr, and corners with 8 Sr. Through its 6 O, Sr2 shares edges with 6 Tl and 4 Sr, and corners with 7 Sr (Sr–O–Sr 104 to 180°). Through its 6 O, Sr3 shares a face with 1 Sr, edges with 4 Tl and 3 Sr, and corners with 2 Tl and 6 Sr (Sr–O–Sr 104 to 171°).", "The relaxed crystal is itself among the listed phases, one from the Materials Project, and the Materials Project or the COD lists a sample in its space group.", "No moments survive from a start with parallel spins.", "The band gap is direct, at Γ."]}, "run_times": {"relaxation_and_ground_state": ["The learned potential PET-MAD, first guess at the structure, which DFT may not use (44 atoms): 13 s on 4 vCPUs (Intel Xeon).", "Our DFT code, r²SCAN single point, 3 runs (44 atoms): from 36 s (20 k-points, spin-polarised) to 55 s (72 k-points) on 4 vCPUs, summing to 2.3 min.", "Our DFT code, r²SCAN relaxation (44 atoms, 20 k-points, 6 steps): 30 s on 4 vCPUs (AMD EPYC 9R05).", "Our DFT code, r²SCAN single point with band energies (44 atoms, 20 k-points, bands at 39 k-points): 98 s on 16 vCPUs (Intel Xeon).", "Our DFT code, r²SCAN single point with band energies, 2 runs (44 atoms, 20 k-points): 30 s (bands at 6 k-points) and 63 s (bands at 5 k-points) on 4 vCPUs.", "Our DFT code, r²SCAN+SOC single point with band energies (44 atoms, 10 k-points, bands at 13 k-points): 4 s on one H100 GPU.", "Together these used 44 vCPU-minutes and 4 s of an H100."]}}